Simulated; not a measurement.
{"material": "amorphous Hf₆₀Al₁₆Zr₁₆Ba₈ oxide", "nominal_atomic_percent": {"Al": 5.63, "Ba": 2.82, "Hf": 21.13, "O": 64.79, "Zr": 5.63}, "how_its_cells_were_made": "The learned potential PET-MAD-S 1.6 cooled 6 melts of about 100 atoms (starting temperature 4200 to 4500 K) at 92 to 99 K/ps, with its pressure corrected to DFT's, to 45% of their starting temperature, and then to 300 K in a few ps. VASP, in r²SCAN+rVV10 without spin, then relaxed each glass's atoms and volume at 0 K. Springs kept the hot anions from pairing. So fast a quench leaves more disorder than a real glass has, and the composition may really crystallise or unmix.", "cells": 6, "density": {"method": "The volume that VASP's r²SCAN+rVV10 gave after the learned potential's quench.", "known_error": "It was 4% from the measured density (root mean square) in 45 oxide glasses and dense films.", "g_per_cm3": 7.52}, "thermal_conductivity": {"method": "Calculated by the harmonic theory of Allen and Feldman, in r²SCAN+rVV10 without spin, by our plane-wave PAW DFT code. That relaxed each cell's atoms again at its volume, to 0.003 eV/Å, and found its force constants by perturbation theory, at 500 eV and Γ. They were interpolated to 4×4×4 wavevectors, with the long-ranged forces of the Born charges. A mode's diffusivity sums its couplings to the others by the heat flux, and we gave that sum's delta function a Gaussian's standard deviation of 1.1 to 1.2 meV, which is four spacings of the lower half of the modes. The modes have Bose–Einstein statistics, and the structure is frozen at every temperature. Anharmonicity, the long free paths of sound waves, any electrons' heat and a film's interfaces are left out.", "known_error": "It usually reads low, and it failed its check on films. For about 55 bulk oxide glasses at room temperature, it gave a median 0.8 of the measured value, and 0.65 to 1.1 for eight in ten. About a quarter of those were measured as diffusivities, which we multiplied by our own heat capacities. For 19 oxide and nitride films the median was 0.8 too, but that range was 0.5 to 1.6, and it predicted the changes between one laboratory's films no better than assuming none. In–Zn and In–Ga–Zn oxides read 0.45 to 0.75, and no oxide of Hf or Zr could be checked. Other temperatures are nearly unchecked, and the cold values can be much lower still, as Si₃N₄'s was at 100 K.", "numerical_tests": "In tests on three to fourteen oxide cells each, other k-points, a higher cutoff or HSE06 moved the value at 300 K by under 2%. Twice the atoms moved Al₂O₃'s by 2%, and SiO₂'s by −1 ± 8%. VASP's force constants, with our own sum, agreed within 3% in two cells.", "cautions": ["Some of these results are doubtful; see the notes after them."], "at_300_k_w_per_m_k": 0.773, "its_standard_error_over_the_cells": 0.02, "by_cell_at_300_k_w_per_m_k": {"1": 0.749, "2": 0.734, "3": 0.806, "4": 0.826, "5": 0.739, "6": 0.786}, "thermal_diffusivity_at_300_k_mm2_per_s": 0.322, "by_temperature_w_per_m_k": {"100 K": 0.375, "150 K": 0.52, "200 K": 0.631, "250 K": 0.714, "300 K": 0.773, "400 K": 0.849, "500 K": 0.892, "600 K": 0.918}, "notes_on_the_results": {"cautions": ["In cells 1 and 6, some interpolated modes away from Γ are imaginary, and are left out.", "In cell 6, halving or doubling the Gaussian changes the value at 100 K by 11%."]}}, "minimum_thermal_conductivity": {"method": "Cahill and Pohl's formula, for comparison, with the speeds of sound from Voigt's averages of VASP's r²SCAN+rVV10 elastic constants. For those a learned potential proposed how the ions follow a strain.", "known_error": "For about 75 oxides and nitrides, the value at 300 K was a median 1.0 times the measured one, and 0.7 to 1.6 for eight in ten. Such cells' Young's moduli average about a fifth under the measured ones, so the speeds are probably a tenth low.", "longitudinal_and_transverse_speeds_km_per_s": [4.92, 2.56], "at_300_k_w_per_m_k": 0.91, "at_high_temperature_w_per_m_k": 1.0}, "thermodynamics": {"method": "Our harmonic sums over the same r²SCAN+rVV10 modes of our DFT code, at constant volume.", "known_error": "They weren't checked against measurements. They leave out anharmonicity, expansion, the glass transition and the configurational entropy.", "heat_capacity_j_per_g_k": {"100 K": 0.132, "150 K": 0.198, "200 K": 0.251, "250 K": 0.29, "300 K": 0.319, "400 K": 0.357, "500 K": 0.379, "600 K": 0.392}, "vibrational_entropy_at_300_k_j_per_k_and_mole_of_atoms": 19.9, "zero_point_energy_mev_per_atom": 69.1}, "vibrations": {"method": "Our sums over the same harmonic r²SCAN+rVV10 modes and Allen–Feldman diffusivities of our DFT code, with the cells pooled. A participation ratio is 1 where all atoms share a mode's energy equally.", "known_error": "They weren't checked against measurements. In four cells of various glasses, VASP's wavenumbers agreed within about 5 cm⁻¹ (root mean square). So small a cell describes the lowest band poorly, and overstates a localised mode's participation ratio.", "columns": ["per cent of the modes", "their mean diffusivity in mm²/s", "per cent of the conductivity at 300 K", "their mean participation ratio at Γ", "per cent of the infrared intensity at Γ, by the Born charges of every cell"], "by_wavenumber_per_cm": {"0 to 50": [1.8, 0.802, 5.9, 0.1, 0.1], "50 to 100": [8.1, 0.459, 15.3, 0.2, 0.8], "100 to 150": [9.7, 0.367, 14.3, 0.25, 1.7], "150 to 200": [8.4, 0.317, 10.4, 0.32, 3.2], "200 to 250": [7.9, 0.27, 8.0, 0.36, 5.8], "250 to 300": [7.4, 0.271, 7.2, 0.37, 9.0], "300 to 350": [6.6, 0.273, 6.1, 0.36, 10.9], "350 to 400": [6.7, 0.283, 6.0, 0.34, 13.3], "400 to 450": [7.0, 0.291, 6.1, 0.34, 12.0], "450 to 500": [7.1, 0.282, 5.5, 0.33, 10.6], "500 to 550": [6.6, 0.273, 4.5, 0.31, 10.0], "550 to 600": [5.5, 0.269, 3.4, 0.28, 7.6], "600 to 650": [4.1, 0.267, 2.2, 0.28, 4.4], "650 to 700": [3.6, 0.295, 2.0, 0.28, 3.2], "700 to 750": [3.3, 0.279, 1.5, 0.23, 2.6], "750 to 800": [3.2, 0.224, 1.1, 0.17, 2.2], "800 to 850": [1.8, 0.139, 0.3, 0.1, 1.8], "850 to 900": [0.9, 0.099, 0.1, 0.06, 0.8], "900 to 950": [0.1, 0.061, 0.0, 0.03, 0.2]}}, "dielectric_response": {"method": "Perturbation theory in r²SCAN+rVV10 by our DFT code, on a shifted 2×2×2 mesh, with the ions' part from the harmonic modes at Γ. One soft mode can dominate that part in a cell, so these are medians over every cell.", "known_error": "These weren't themselves checked against measurements. In 356 oxide cells both constants were a median 2% above those of a method in VASP, whose static constant erred by about 25% against measured oxides. That one was 1.6 to 1.8 times too high for five of nine films with much La or Zr, and only 0.4 to 0.6 of the four highest measured constants, those of Nb₂O₅, SrTa₂O₆, LaLuO₃ and a bismuth borate.", "electronic_dielectric_constant": 4.02, "static_dielectric_constant": 18.1, "mean_born_charges_e": {"Al": 2.98, "Ba": 2.87, "Hf": 4.85, "O": -2.39, "Zr": 4.96}}, "run_times": ["r²SCAN+rVV10 relaxation, perturbation theory with a field and Allen–Feldman sums in our DFT code, 6 runs (97 to 102 atoms): 729 to 936 s each on 16 vCPUs (AMD EPYC)."]}